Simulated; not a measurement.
{"series": "XPS lines: Impurities in place of the oxide's cation at interface 1, in a stack of monoclinic HfO₂(010) between Mo(110) electrodes with 5.6 more O per nm², by the element", "what_changes": "the element. The atom with the hole differs too, as each member says", "about": "These values are gathered from the members' own records, and the series may have further members that aren't given here. A pair of members is compared in the methods that have both. The methods disagree on it if two put it in opposite orders, each by more than any stated margin, and it's otherwise too close to tell if one is within that margin. Signs are counted likewise. A percentage is null where the mean size is within the margin. Agreement between methods doesn't show that they're right.", "quantities": [{"quantity": "the change that the defect makes in an atom's O 1s binding energy, in eV", "methods_and_checks": ["XPS binding energies by ΔSCF in VASP 6.6.1, with plane waves to 420 eV and PAW potentials, in the meta-GGA r²SCAN, the meta-GGA LAK and the GGA PBEsol, each self-consistent. A binding energy is the total energy with one core electron taken from one atom, less the ground state's, with the atoms held. The valence electrons relax about the hole. The hole is spherical and has no spin, and the other core electrons are frozen, so there are no multiplets, spin–orbit splittings, satellites or widths. The structures were relaxed beforehand in our DFT code's r²SCAN. The runs have the one k-point (¼, ¼, 0), 0.2 eV of Gaussian smearing and no spin. The electron goes to the Fermi level, so the cell stays neutral. The hole's periodic images are removed by this study's own model of a Gaussian charge between grounded plates, with the oxide's calculated optical permittivity. The metal's electrons screen the hole, partly on its own atom, whose gain is counted in the bands within about 1 eV of the Fermi level. Holes are made only in the metal and within about 5.5 Å of it, since in so small a cell a further one and its images can pull the oxide's conduction band down to the Fermi level. The defect has the lowest form that a search found near its site, from starts that were built by rule or proposed by learned potentials. It's named as it was built, and its bonds show what it became. Only a few of the added and near atoms have a hole. Most near ones were picked for a bond to an added atom or for the largest change of their potential in our DFT code, so they aren't typical. The Fermi level sets its charge. Its own images are removed by that model too, with the static permittivity and a charge that is fitted to the far atoms' levels. Each binding energy is calculated as a difference from the same line in a gas, and put on an absolute scale by the measured O 1s at 539.9 eV in H₂O (as given in Huang, J. Chem. Theory Comput., 20, 7990, 2024). A shift uses no measured value. Against measurements, this study's HSE06 values (r²SCAN's at metals) were off on average by 0.32 eV (28.4%) in 55 shifts of atoms at interfaces or defects (with the right sign in 50 of the 51 of 0.3 eV or more), 0.33 eV (12.1%) in 16 shifts between layers (with the right sign in 16 of the 16 of 0.3 eV or more) and 0.42 eV (42% of a typical shift of 1 eV) in 38 lines counted from another element's or from a metal's Fermi level. Our marks are 25% with nine right signs in ten for each of the first two groups, and 0.5 eV for the third. By those, the first misses. Without GeO₂'s values, whose miss led us to change Ge's PAW file, the first group was 0.29 eV (26.6%) off, and the first misses. 49 more measured values have no calculated one. A measured peak's assignment to a bonding is itself often inferred, and some were measured on another shell, as Ga's and Ge's 3d. Of the shifts in the first two groups, O's 12 were 0.50 eV (32.1%) off. As a test of the frozen core, HSE06's shifts between gas molecules were set against all-electron ΔSCF in PySCF: O 1s was, on average over 15 shifts, 0.02 eV (1%) off. Each value is one atom's, in one small model, and atoms of one bonding differ by a few tenths of an eV in a glass. The core is frozen but for the hole."], "members": [{"member": "Al in place of Hf (built at Hf91), 3.3 Å into the monoclinic HfO₂(010) from the electrode's outer plane at interface 1: O101, bonded to the added Al, with bonds to three Hf and one Al", "note": "With the defect, O79 lies 1.8 Å from its own site in the clean stack.", "r²SCAN": -0.19, "LAK": -0.19, "PBEsol": -0.19}, {"member": "Al in place of Hf (built at Hf91), 3.3 Å into the monoclinic HfO₂(010) from the electrode's outer plane at interface 1: O79, 4.1 Å from the defect's centre, with bonds to two Mo and one Hf", "note": "With the defect, O79 lies 1.8 Å from its own site in the clean stack.", "r²SCAN": 0.39, "LAK": 0.4, "PBEsol": 0.39}, {"member": "Mg in place of Hf (built at Hf91), 3.2 Å into the monoclinic HfO₂(010) from the electrode's outer plane at interface 1: O101, bonded to the added Mg, with bonds to three Hf and one Mg", "r²SCAN": -0.66, "LAK": -0.66, "PBEsol": -0.62}, {"member": "Mg in place of Hf (built at Hf91), 3.2 Å into the monoclinic HfO₂(010) from the electrode's outer plane at interface 1: O107, bonded to the added Mg, with bonds to two Hf and one Mg", "r²SCAN": -0.53, "LAK": -0.53, "PBEsol": -0.49}, {"member": "Ti in place of Hf (built at Hf91), 3.2 Å into the monoclinic HfO₂(010) from the electrode's outer plane at interface 1: O247, bonded to the added Ti, with bonds to one Hf, one Mo and one Ti", "r²SCAN": -0.02, "LAK": -0.01, "PBEsol": -0.03}, {"member": "Ti in place of Hf (built at Hf91), 3.2 Å into the monoclinic HfO₂(010) from the electrode's outer plane at interface 1: O97, bonded to the added Ti, with bonds to three Hf and one Ti", "r²SCAN": -0.31, "LAK": -0.3, "PBEsol": -0.3}, {"member": "Y in place of Hf (built at Hf91), 3.0 Å into the monoclinic HfO₂(010) from the electrode's outer plane at interface 1: O79, 3.4 Å from the defect's centre, with bonds to two Mo and one Hf", "note": "With the defect, O79 lies 1.7 Å from its own site in the clean stack.", "r²SCAN": 0.39, "LAK": 0.39, "PBEsol": 0.4}], "agreement": {"margin": 0.1, "all methods": {"on_each_member's_sign": {"agree": 6, "disagree": 0, "too_close_to_tell": 1}, "on_each_pair's_order": {"agree": 20, "disagree": 0, "too_close_to_tell": 1}}, "LAK against r²SCAN": {"on_each_member's_sign": {"agree": 6, "disagree": 0, "too_close_to_tell": 1}, "on_each_pair's_order": {"agree": 20, "disagree": 0, "too_close_to_tell": 1}, "mean_difference": 0.00429, "mean_absolute_difference_as_percent_of_the_mean_size": 1.2, "mean_absolute_difference_in_changes_between_members_as_percent_of_their_mean_size": 1.1}, "PBEsol against r²SCAN": {"on_each_member's_sign": {"agree": 6, "disagree": 0, "too_close_to_tell": 1}, "on_each_pair's_order": {"agree": 20, "disagree": 0, "too_close_to_tell": 1}, "mean_difference": 0.0129, "mean_absolute_difference_as_percent_of_the_mean_size": 4.4, "mean_absolute_difference_in_changes_between_members_as_percent_of_their_mean_size": 4.5}}}]}